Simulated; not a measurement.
{"formula": "Ca3Ti8S16", "space_group": "C2/m", "property": "relaxed structure and formation energy", "method": {"name": "r²SCAN", "program": "dft", "known_error": "On compounds other than oxides and halides in our tests, it missed measured formation enthalpies by 0.06 eV per atom and volumes by 1.6% on average. Its competing phases and elements may have used any of our builds. Put on one zero, their energies agreed within 0.13 meV per atom in nine of ten, but about one magnetic run in fifty ended in another state."}, "notes": ["A learned potential took the relaxation's first steps, and DFT finished it. No distortion of lower symmetry was looked for, except any that an order of spins or orbitals brings, so the crystal may be unstable against one.", "The hull is built from a list of measured and predicted phases of these elements, in the same method. Most of those were relaxed by a learned potential and then loosely by DFT, which in a few left the potential's cell as it was.", "In our tests the cohesive energies of 22 transition metals missed by 0.4 eV per atom on average, and a compound carries its elements' errors in proportion.", "The states at the Fermi level are averaged over about 0.1 eV.", "A label such as Ca1 counts that element's sites, in the structure's order.", "The formation energy is relative to fcc Ca, ω-Ti (lower in r²SCAN than its usual form) and orthorhombic S₈.", "Our list of phases has no other structure of this formula, so none was compared.", "The relaxed crystal is itself among the listed phases, one from the Materials Project.", "Without a U, r²SCAN can turn an insulating sulfide or selenide with moments into a metal, as r²SCAN did GaV₄S₈ in our tests, though most such metals had no gap in HSE06 either.", "r²SCAN can give a metal moments that are too large, or that the real one lacks, and can choose the wrong order."], "caution": "Some of these results are doubtful; see the notes after them.", "structure": {"cell": {"a": 12.051, "b": 7.063, "c": 13.411, "beta": 91.61}, "sites": [["Ca", "2a", 0, 0, 0], ["Ca", "4f", 0.25, 0.25, 0.5], ["Ti", "4i", 0.0054, 0, 0.7439], ["Ti", "4i", 0.492, 0, 0.2497], ["Ti", "8j", 0.2434, 0.2536, 0.7557], ["S", "4i", 0.1714, 0, 0.356], ["S", "4i", 0.1697, 0, 0.8578], ["S", "4i", 0.3296, 0, 0.6468], ["S", "4i", 0.3287, 0, 0.1416], ["S", "8j", 0.0813, 0.2516, 0.6406], ["S", "8j", 0.0778, 0.2494, 0.1503]], "relaxed_in": "r²SCAN", "before_relaxation": {"source": "a calculated one from the Materials Project", "space_group": "C2/m", "cell": {"a": 11.904, "b": 6.983, "c": 13.597, "beta": 90.66}, "sites": [["Ca", "2a", 0, 0, 0], ["Ca", "4f", 0.25, 0.25, 0.5], ["Ti", "4i", 0.0033, 0, 0.7476], ["Ti", "4i", 0.4946, 0, 0.248], ["Ti", "8j", 0.2454, 0.255, 0.7545], ["S", "4i", 0.1685, 0, 0.3569], ["S", "4i", 0.1691, 0, 0.8579], ["S", "4i", 0.3311, 0, 0.6457], ["S", "4i", 0.3321, 0, 0.1409], ["S", "8j", 0.081, 0.2513, 0.643], ["S", "8j", 0.0819, 0.2506, 0.1457]]}}, "values": {"formation_energy_eV_per_atom": -1.756, "energy_above_hull_meV_per_atom": 40, "cohesive_energy_eV_per_atom": 5.13, "band_gap_eV": 0.0, "states_at_fermi_level_per_eV_per_atom": 0.41, "unenhanced_sommerfeld_coefficient_mJ_per_K2_per_mol_of_atoms": 0.96, "density_g_per_cm3": 2.96, "volume_Å3_per_atom": 21.13, "magnetic_order": "ferromagnetic", "kind_of_order_is_decided_in_this_method": false, "net_moment_μB_per_formula_unit": 5.99, "dimensions_of_bonding": 3, "is_polar": false, "nearest_neighbours_Å": {"Ti–S": 2.4, "Ca–S": 2.76}, "neighbours": {"Ca1": "6 S (4 at 2.82 and 2 at 2.84 Å) [CaS₆ octahedron, angles 76 to 104°]", "Ca2": "6 S (2 at 2.76, 2 at 2.79 and 2 at 2.81 Å) [CaS₆ octahedron, angles 77 to 103°]", "Ti1, Ti2 and Ti3": "6 S at 2.40 to 2.55 Å [TiS₆ octahedron, angles 86 to 94°]", "S1": "3 Ti (1 at 2.48 and 2 at 2.53 Å) and 2 Ca at 2.76 Å", "S2 and S5": "3 Ti at 2.44 to 2.47 Å and 1 Ca at 2.81 to 2.84 Å", "S3": "3 Ti (1 at 2.53 and 2 at 2.55 Å) and 2 Ca at 2.79 Å", "S4": "3 Ti (2 at 2.40 and 1 at 2.41 Å)", "S6": "3 Ti (1 at 2.46, 1 at 2.47 and 1 at 2.49 Å) and 1 Ca at 2.82 Å"}, "shortest_distances_of_other_pairs_Å": {"Ti–Ti": 3.33, "Ca–Ti": 3.43, "Ca–Ca": 3.53}, "lowest_mixture_of_other_formulas": [{"formula": "CaTi4S8", "space_group": "R-3m", "share_of_atoms": 0.481, "formation_energy_eV_per_atom": -1.711, "structure_is_from": "the Materials Project"}, {"formula": "Ti2S3", "space_group": "Cc", "share_of_atoms": 0.37, "formation_energy_eV_per_atom": -1.641, "structure_is_by_analogy": true}, {"formula": "CaS", "space_group": "Fm-3m", "share_of_atoms": 0.148, "formation_energy_eV_per_atom": -2.461, "structure_is_from": "the Materials Project"}], "energy_above_that_mixture_meV_per_atom": 40}, "notes_on_the_results": {"notes": ["Through its 6 S, Ca1 shares faces with 2 Ti, and corners with 12 Ti. Through its 6 S, Ca2 shares faces with 2 Ti, edges with 2 Ca, and corners with 12 Ti. Through their 6 S, Ti1 and Ti3 each share a face with 1 Ca, edges with 6 Ti, and corners with 4 Ca. Through its 6 S, Ti2 shares edges with 6 Ti, and corners with 6 Ca.", "The magnetic order is undecided, since the lowest states are too close to rank with confidence."]}, "run_times": {"relaxation_and_ground_state": ["The learned potential PET-MAD, first guess at the structure, which DFT may not use (27 atoms): 10 s on 4 vCPUs (Intel Xeon).", "r²SCAN single point, 60 runs: from 9 s (27 atoms, 16 k-points, spin-polarised) to 3.5 min (27 atoms, 96 k-points, spin-polarised, light settings) on 16 vCPUs, summing to 51 min.", "r²SCAN relaxation, 2 runs (spin-polarised): 57 s (27 atoms, 72 k-points, 6 steps) and 1.9 min (54 atoms, 36 k-points, 7 steps) on 16 vCPUs.", "r²SCAN single point (27 atoms, 96 k-points, spin-polarised, light settings): 80 s on 16 vCPUs (Intel Xeon).", "r²SCAN single point with band energies, 2 runs (27 atoms, 192 k-points, spin-polarised): 51 s (bands at 10 k-points) and 96 s (bands at 112 k-points) on 16 vCPUs (AMD EPYC).", "Together these used 15 vCPU-hours."]}}